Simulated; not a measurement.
{"formula": "Ba3OsO6", "space_group": "P-1", "property": "plasma frequency and Fermi velocity", "method": {"name": "r²SCAN", "program": "The DFT code and BoltzTraP2 26.3.1", "known_error": "In our tests on 28 metals, its plasma frequencies missed the measured ones by 13% in the median and were mostly too high, most of all in the magnets Fe and FeSn, at 1.7 and 2.6 times the measured."}, "notes": ["BoltzTraP2 interpolated the bands from 848 irreducible k-points. The sums over the Fermi surface are at 300 K, without spin–orbit coupling. The plasma frequency is Drude's, unscreened. All electrons are taken to have one mean free path λ, which isn't calculated. Correlations that make electrons heavier are left out.", "These are the figures of the magnetic order that is given, and can change much with that order.", "The remaining notes are on the crystal's structure and ground state.", "Without a U, r²SCAN can turn an insulating oxide or halide with moments into a metal.", "The magnetic orders were compared without spin–orbit coupling, which is strong on Os, and can change which is lowest.", "r²SCAN can give a metal moments that are too large, or that the real one lacks, and can choose the wrong order."], "caution": "Some of these results are doubtful; see the notes after them.", "values": {"plasma_frequency_eV": 0.63, "rms_fermi_velocity_1e5_m_per_s": 0.99, "resistivity_times_mean_free_path_1e-16_ohm_m2": 154, "lowest_plasma_frequency_eV": 0.32, "highest_plasma_frequency_eV": 0.75, "resistivity_times_mean_free_path_along_best_axis_1e-16_ohm_m2": 110, "resistivity_times_mean_free_path_along_worst_axis_1e-16_ohm_m2": 291}, "structure": {"cell": {"a": 5.993, "b": 6.099, "c": 6.275, "alpha": 118.33, "beta": 90.52, "gamma": 119.06}, "sites": [["Ba", "1a", 0, 0, 0], ["Ba", "2i", 0.2459, 0.4902, 0.727], ["Os", "1f", 0.5, 0, 0.5], ["O", "2i", 0.2211, 0.0027, 0.3549], ["O", "2i", 0.2542, 0.5619, 0.3346], ["O", "2i", 0.3832, 0.0629, 0.7933]], "relaxed_in": "r²SCAN", "starting_structure": "a calculated one, made by putting other elements into a structure from the Materials Project or the Crystallography Open Database and relaxing it with the learned potential PET-OMat"}, "ground_state": {"method": "r²SCAN", "program": "dft", "energy_above_hull_meV_per_atom": 26, "magnetic_order": "antiferromagnetic"}, "notes_on_the_results": {"notes": ["The plasma frequency is 0.75 eV at 11° from c, 0.72 at 12° from a and 0.32 at 2° from the normal to the ac plane, with a root mean square of 0.63. On their own k-mesh, these sums have 0.26 states per eV and atom at the Fermi level.", "The resistivity times λ is 110 × 10⁻¹⁶ Ω m² at 17° from c, 143 at 17° from a and 291 at 4° from the normal to the ac plane, with a harmonic mean of 154.", "In this method it has few carriers, whose number rests on a slight overlap of the bands, so these figures are only rough.", "The remaining notes are on the crystal's structure and ground state.", "The crystal's relaxation began in space group C2/m with 10 atoms in the primitive cell, and didn't keep that symmetry.", "Spin–orbit coupling takes the ground state's density of states at the Fermi level from 0.25 to 0.04 per eV per atom."]}, "run_times": {"this_property": ["r²SCAN single point with band energies, 6 runs (20 atoms, 256 k-points, spin-polarised): from 81 s (bands at 122 k-points) to 2.2 min (bands at 424 k-points) on 16 vCPUs (Intel Xeon), summing to 11 min.", "BoltzTraP2, band interpolation and Boltzmann transport, 3 runs (20 atoms, 6 bands): from 4 s (122 irreducible k-points) to 5 s (848 irreducible k-points) on 4 vCPUs (AMD EPYC), summing to 13 s.", "Together these used 3.0 vCPU-hours."]}}